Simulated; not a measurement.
{"material": "amorphous ZrO₂ on monolayer WS₂", "family": "amorphous insulators on monolayer channels", "design": {"channel": "WS2", "host": "Zr", "guest": null, "share": 0.2, "nitrogen": 0}, "what": "one periodic stack of amorphous ZrO₂ and monolayer WS₂, with two interfaces", "formula": "W12Zr37H8O78S24", "method": "A stack is periodic, with one perfect trigonal prismatic sheet of 12 formula units between the two faces of a film of the insulator. The film was melted and quenched alone by the learned potential PET-MAD, with every mass set to 25 u, and four hydrogens on each face, which extra anions balance (two H₂O in an oxide). Restraints kept it within 21 Å, the anions apart, and each hydrogen on an anion near its face. That potential, with D3's dispersion, laid the sheet on the film and set the stack's height. Then r²SCAN+rVV10 relaxed its atoms for up to about eight steps at Γ, and r²SCAN at one other k-point lined up the sheet and the film's middle by the potentials at their atoms. The insulator's edges are medians over 6 cells of the glass alone, which PET-MAD quenched and r²SCAN relaxed. They are from PBE0 with 1/ε∞ of exact exchange, in one snapshot of PET-MAD's zero-point and 300 K vibrations. The sheet is cut from the 2H crystal, as r²SCAN+rVV10 relaxes that. Its edges are the free sheet's in HSE06, each moved as spin–orbit coupling moves r²SCAN's. The code is our DFT code, but for the crystal, the spin–orbit shifts and the glass's ε∞, which are VASP's.", "check_against_measurements": {"summary": "This method failed its check, against 20 barriers for holes by photoemission on MoS₂ and WS₂ of one or more layers. A change of insulator was 1.31 eV off (root mean square), where 0.5 was allowed and predicting no change gives 1.28. The values were 1.0 eV off, and the worst, one each of TiO₂ and ZnO, 2.5 eV. Three changes of channel on silica were 0.95 eV off, against 0.57. Six conduction edges by internal photoemission were from 0.4 eV too low to 1.4 eV too high. These figures are from before hydrogen was tethered to the anions in the melt. The channel's gap, which the barrier for electrons subtracts, is unchecked, as are the density, the permittivity and the bonds.", "properties": {}}, "caveats": ["The barriers rest on the dipoles of the film's faces, which the potential and the assumed amount of hydrogen set, and the standard errors leave that out. The potential feels no long-range field, and nothing keeps a film unpolarised. So a stack's barriers are for the film's middle, between faces whose own can differ by 2 eV. An insulator that is grown on a sheet may meet it quite differently, and its screening of the sheet's gap isn't included.", "A stack has a gap if r²SCAN gives it over 0.3 eV at its one k-point. The others are averaged in, and the mean is unsound if they are the majority.", "By our own rule, a cell is partly crystallised if its cations' strongest Bragg peak is over half a perfect crystal's. Glassy ones have 0.15 to 0.4 of it, and some lie between.", "The hybrid's gaps of these glasses can miss those of real films by about 2 eV either way. Silica's is 9.9 eV against a measured 8.9 (Afanas'ev and Stesmans, 2000).", "The quick quench leaves defects in some films, such as molecules of water, or silicon with under four anions."], "against_photoemission": "In this design's mean, the barrier for holes is 0.22 eV below one group's measured value.", "this_stack": {"electron_barrier_ev": 1.412, "hole_barrier_ev": 1.946, "r2scan_gap_at_one_k_point_ev": 2.452}, "mean_of_all_stacks": {"electron_barrier_ev": 1.363, "hole_barrier_ev": 1.994, "percent_with_a_gap": 100.0}, "partly_crystallised": false, "strongest_bragg_peak_of_the_cations": 0.316, "closest_pair_across_without_hydrogen": {"atoms": "S–O", "angstrom": 2.8}, "hydrogens_on_no_anion": 0, "oxygens_with_two_or_more_hydrogens": 0, "quench_ps": 13.8, "structure_from_learned_potential": {"lattice_angstrom": [[10.97, 0.0, 0.0], [-5.485, 9.5, 0.0], [0.0, 0.0, 23.852]], "sites_fractional": [["W", 0.1616, 0.6594, 0.052], ["S", 0.8269, 0.3254, 0.9867], ["S", 0.8294, 0.3267, 0.1171], ["W", 0.3264, 0.9911, 0.0539], ["S", 0.9949, 0.6598, 0.9862], ["S", 0.9946, 0.6596, 0.1174], ["W", 0.1633, 0.1602, 0.0515], ["S", 0.8286, 0.8258, 0.9857], ["S", 0.8275, 0.8267, 0.1169], ["W", 0.3286, 0.4932, 0.0516], ["S", 0.996, 0.1595, 0.9858], ["S", 0.996, 0.1605, 0.1154], ["W", 0.4951, 0.8261, 0.052], ["S", 0.1624, 0.4938, 0.9858], ["S", 0.1617, 0.4928, 0.1171], ["W", 0.4947, 0.3263, 0.0528], ["S", 0.1627, 0.9925, 0.9872], ["S", 0.1598, 0.9935, 0.1181], ["W", 0.6618, 0.6599, 0.0514], ["S", 0.3302, 0.3267, 0.9865], ["S", 0.3281, 0.3269, 0.1176], ["W", 0.8277, 0.9921, 0.0511], ["S", 0.4956, 0.6603, 0.9859], ["S", 0.4956, 0.6596, 0.1171], ["W", 0.6618, 0.1585, 0.0528], ["S", 0.3283, 0.8277, 0.9871], ["S", 0.3282, 0.8249, 0.1183], ["W", 0.8288, 0.493, 0.0519], ["S", 0.4917, 0.156, 0.9899], ["S", 0.4954, 0.16, 0.1188], ["W", 0.9944, 0.8262, 0.052], ["S", 0.6613, 0.4918, 0.9869], ["S", 0.6626, 0.4942, 0.1174], ["W", 0.9957, 0.3274, 0.0512], ["S", 0.661, 0.9933, 0.9862], ["S", 0.6629, 0.9925, 0.1175], ["O", 0.6937, 0.8428, 0.837], ["Zr", 0.3671, 0.8727, 0.7566], ["O", 0.5006, 0.1613, 0.3681], ["Zr", 0.2229, 0.3492, 0.3465], ["O", 0.6027, 0.4737, 0.6525], ["Zr", 0.6425, 0.4333, 0.8386], ["Zr", 0.771, 0.836, 0.6894], ["O", 0.3108, 0.7887, 0.4366], ["O", 0.2222, 0.0933, 0.5955], ["O", 0.516, 0.1362, 0.4876], ["Zr", 0.3288, 0.0797, 0.6696], ["O", 0.9258, 0.9106, 0.4168], ["O", 0.1943, 0.9778, 0.3888], ["O", 0.5865, 0.013, 0.7534], ["O", 0.4064, 0.6337, 0.3239], ["O", 0.2888, 0.2456, 0.6897], ["O", 0.1946, 0.8372, 0.8099], ["Zr", 0.6021, 0.0755, 0.6535], ["Zr", 0.2097, 0.4601, 0.6055], ["O", 0.0598, 0.536, 0.4898], ["Zr", 0.861, 0.5293, 0.4556], ["O", 0.0143, 0.8967, 0.8504], ["O", 0.5415, 0.215, 0.6878], ["Zr", 0.0516, 0.6623, 0.6578], ["O", 0.2466, 0.4169, 0.5269], ["O", 0.8423, 0.3384, 0.4237], ["Zr", 0.0323, 0.9109, 0.5957], ["Zr", 0.108, 0.3838, 0.4653], ["Zr", 0.9201, 0.3923, 0.3406], ["Zr", 0.5292, 0.6652, 0.8112], ["Zr", 0.1188, 0.0563, 0.4505], ["O", 0.8699, 0.0333, 0.2298], ["O", 0.9521, 0.0136, 0.644], ["Zr", 0.8893, 0.9581, 0.8128], ["O", 0.678, 0.9189, 0.3189], ["Zr", 0.647, 0.0861, 0.3454], ["O", 0.4265, 0.5829, 0.6242], ["O", 0.8723, 0.82, 0.3152], ["O", 0.5837, 0.6874, 0.7258], ["O", 0.8094, 0.7459, 0.6191], ["O", 0.0489, 0.7454, 0.5713], ["O", 0.6046, 0.2701, 0.8891], ["O", 0.3774, 0.784, 0.5466], ["O", 0.0273, 0.7281, 0.4443], ["Zr", 0.39, 0.1707, 0.5401], ["Zr", 0.1914, 0.5188, 0.7665], ["Zr", 0.1862, 0.7382, 0.5155], ["Zr", 0.2731, 0.6812, 0.3641], ["O", 0.2015, 0.6732, 0.7169], ["O", 0.7821, 0.2393, 0.6886], ["O", 0.7188, 0.2975, 0.3097], ["O", 0.1205, 0.8753, 0.6687], ["Zr", 0.5921, 0.3717, 0.3511], ["O", 0.8677, 0.1357, 0.8449], ["O", 0.0364, 0.2634, 0.6188], ["O", 0.8646, 0.1818, 0.3404], ["Zr", 0.5304, 0.7625, 0.5748], ["O", 0.2438, 0.9655, 0.4959], ["O", 0.1016, 0.2198, 0.4148], ["Zr", 0.7815, 0.1799, 0.7697], ["Zr", 0.7688, 0.806, 0.4768], ["Zr", 0.9798, 0.7041, 0.8014], ["O", 0.1347, 0.7197, 0.3272], ["O", 0.9814, 0.9863, 0.524], ["O", 0.6572, 0.9102, 0.638], ["O", 0.7395, 0.3337, 0.7861], ["O", 0.5833, 0.444, 0.7577], ["Zr", 0.4398, 0.4656, 0.7004], ["Zr", 0.075, 0.2044, 0.7041], ["Zr", 0.0102, 0.7843, 0.3653], ["O", 0.1137, 0.4763, 0.3844], ["O", 0.4616, 0.097, 0.5998], ["O", 0.6345, 0.7046, 0.4112], ["O", 0.3953, 0.9209, 0.6748], ["Zr", 0.717, 0.4013, 0.7049], ["O", 0.7138, 0.9144, 0.528], ["O", 0.8491, 0.0321, 0.7357], ["O", 0.8308, 0.5909, 0.8536], ["O", 0.3396, 0.052, 0.7552], ["O", 0.1147, 0.1659, 0.3067], ["O", 0.1449, 0.5935, 0.6018], ["O", 0.9235, 0.5892, 0.7294], ["O", 0.763, 0.3949, 0.5221], ["Zr", 0.616, 0.7154, 0.3317], ["O", 0.9303, 0.2169, 0.5049], ["O", 0.407, 0.359, 0.3393], ["O", 0.6302, 0.046, 0.4243], ["O", 0.4183, 0.9093, 0.3391], ["O", 0.22, 0.4302, 0.6899], ["O", 0.3179, 0.2318, 0.4693], ["Zr", 0.7273, 0.2046, 0.4923], ["O", 0.1024, 0.1116, 0.7772], ["O", 0.6194, 0.4421, 0.4294], ["O", 0.335, 0.1597, 0.8773], ["O", 0.3176, 0.476, 0.4239], ["O", 0.5613, 0.644, 0.5177], ["Zr", 0.8773, 0.0933, 0.5755], ["O", 0.8621, 0.5501, 0.3656], ["O", 0.5438, 0.5338, 0.8636], ["Zr", 0.2133, 0.0372, 0.8187], ["O", 0.6508, 0.5568, 0.2958], ["O", 0.847, 0.5007, 0.6309], ["O", 0.8008, 0.6523, 0.5061], ["O", 0.3503, 0.4767, 0.7779], ["O", 0.3726, 0.715, 0.8045], ["O", 0.0944, 0.413, 0.2874], ["O", 0.8751, 0.8049, 0.7549], ["O", 0.5131, 0.3847, 0.546], ["O", 0.016, 0.3145, 0.7571], ["Zr", 0.4591, 0.4586, 0.4721], ["Zr", 0.3871, 0.0038, 0.4257], ["O", 0.0666, 0.5539, 0.8262], ["Zr", 0.912, 0.0273, 0.3082], ["O", 0.7212, 0.1402, 0.5758], ["Zr", 0.717, 0.5292, 0.5803], ["H", 0.0804, 0.3757, 0.2498], ["H", 0.9338, 0.076, 0.1987], ["H", 0.7494, 0.6069, 0.2856], ["H", 0.3637, 0.9331, 0.3143], ["H", 0.9546, 0.2206, 0.8535], ["H", 0.1151, 0.5947, 0.8609], ["H", 0.6644, 0.2302, 0.8934], ["H", 0.4298, 0.182, 0.8893]]}, "structure_after_r2scan": {"lattice_angstrom": [[10.97, 0.0, 0.0], [-5.485, 9.5, 0.0], [0.0, 0.0, 23.852]], "sites_fractional": [["W", 0.1645, 0.636, 0.0522], ["S", 0.8309, 0.3027, 0.9865], ["S", 0.832, 0.3031, 0.1178], ["W", 0.3302, 0.9683, 0.0533], ["S", 0.9981, 0.6362, 0.986], ["S", 0.9974, 0.6364, 0.1177], ["W", 0.166, 0.1364, 0.0514], ["S", 0.8306, 0.802, 0.9854], ["S", 0.8312, 0.8034, 0.1176], ["W", 0.3315, 0.4697, 0.052], ["S", 0.9985, 0.1362, 0.9855], ["S", 0.999, 0.1362, 0.1158], ["W", 0.498, 0.8032, 0.0524], ["S", 0.1653, 0.4703, 0.9859], ["S", 0.1642, 0.4688, 0.1177], ["W", 0.4979, 0.303, 0.0523], ["S", 0.1658, 0.969, 0.9861], ["S", 0.1629, 0.9694, 0.118], ["W", 0.6646, 0.6365, 0.052], ["S", 0.3326, 0.3041, 0.986], ["S", 0.3309, 0.3028, 0.1178], ["W", 0.8307, 0.9688, 0.0512], ["S", 0.498, 0.6372, 0.9864], ["S", 0.498, 0.6362, 0.1181], ["W", 0.6646, 0.1357, 0.0524], ["S", 0.3311, 0.8032, 0.9867], ["S", 0.3308, 0.8015, 0.1186], ["W", 0.831, 0.4696, 0.0519], ["S", 0.4954, 0.1333, 0.988], ["S", 0.4982, 0.1363, 0.1186], ["W", 0.9974, 0.8029, 0.0517], ["S", 0.664, 0.4697, 0.9864], ["S", 0.665, 0.47, 0.118], ["W", 0.9983, 0.3034, 0.0515], ["S", 0.6636, 0.9693, 0.9859], ["S", 0.6657, 0.9696, 0.118], ["O", 0.6935, 0.8456, 0.8369], ["Zr", 0.3605, 0.8728, 0.7552], ["O", 0.4959, 0.1738, 0.3667], ["Zr", 0.2231, 0.3674, 0.3503], ["O", 0.5949, 0.4673, 0.6524], ["Zr", 0.6223, 0.416, 0.8393], ["Zr", 0.7699, 0.8408, 0.6911], ["O", 0.3231, 0.8109, 0.4438], ["O", 0.2152, 0.0968, 0.5951], ["O", 0.5122, 0.151, 0.4866], ["Zr", 0.3228, 0.0818, 0.6678], ["O", 0.9111, 0.9749, 0.4106], ["O", 0.1832, 0.976, 0.3892], ["O", 0.5779, 0.0089, 0.7539], ["O", 0.403, 0.6368, 0.324], ["O", 0.2846, 0.2479, 0.6892], ["O", 0.1932, 0.8438, 0.8115], ["Zr", 0.5936, 0.075, 0.6506], ["Zr", 0.2122, 0.4667, 0.6052], ["O", 0.0694, 0.5857, 0.4799], ["Zr", 0.8569, 0.5471, 0.4569], ["O", 0.0189, 0.9085, 0.8531], ["O", 0.5373, 0.2127, 0.6878], ["Zr", 0.0466, 0.6658, 0.6573], ["O", 0.2285, 0.4207, 0.5256], ["O", 0.8584, 0.3587, 0.4279], ["Zr", 0.0249, 0.9131, 0.5941], ["Zr", 0.0915, 0.4018, 0.466], ["Zr", 0.9205, 0.3962, 0.3401], ["Zr", 0.5262, 0.6674, 0.812], ["Zr", 0.1084, 0.0682, 0.4459], ["O", 0.9125, 0.1053, 0.243], ["O", 0.9485, 0.0176, 0.6433], ["Zr", 0.8902, 0.9642, 0.8151], ["O", 0.6784, 0.9236, 0.3176], ["Zr", 0.6414, 0.0909, 0.3444], ["O", 0.429, 0.5829, 0.6223], ["O", 0.8816, 0.833, 0.3111], ["O", 0.5836, 0.688, 0.7268], ["O", 0.8047, 0.7469, 0.6219], ["O", 0.0503, 0.7518, 0.5716], ["O", 0.6397, 0.2725, 0.8903], ["O", 0.3963, 0.8024, 0.5537], ["O", 0.9494, 0.762, 0.4362], ["Zr", 0.382, 0.1818, 0.5389], ["Zr", 0.1882, 0.5208, 0.7661], ["Zr", 0.21, 0.7628, 0.5233], ["Zr", 0.2864, 0.6843, 0.3765], ["O", 0.1978, 0.6757, 0.7158], ["O", 0.7764, 0.2343, 0.6874], ["O", 0.7166, 0.301, 0.3105], ["O", 0.1137, 0.8775, 0.6677], ["Zr", 0.6005, 0.3852, 0.3538], ["O", 0.8639, 0.1406, 0.8449], ["O", 0.0361, 0.2695, 0.6195], ["O", 0.8577, 0.1864, 0.3472], ["Zr", 0.5433, 0.7636, 0.5735], ["O", 0.2414, 0.9681, 0.4975], ["O", 0.1112, 0.2549, 0.4205], ["Zr", 0.7726, 0.1753, 0.7685], ["Zr", 0.7793, 0.8126, 0.4703], ["Zr", 0.9716, 0.7048, 0.8024], ["O", 0.1412, 0.7154, 0.3358], ["O", 0.9883, 0.9936, 0.5203], ["O", 0.6588, 0.9148, 0.6381], ["O", 0.7333, 0.3305, 0.7844], ["O", 0.574, 0.4369, 0.7575], ["Zr", 0.4374, 0.4665, 0.7011], ["Zr", 0.0726, 0.208, 0.7036], ["Zr", 0.0084, 0.7833, 0.3569], ["O", 0.1124, 0.4791, 0.3805], ["O", 0.4574, 0.1091, 0.5981], ["O", 0.6448, 0.7059, 0.4046], ["O", 0.3892, 0.924, 0.6726], ["Zr", 0.713, 0.4002, 0.7052], ["O", 0.7278, 0.9144, 0.5286], ["O", 0.8492, 0.0355, 0.7369], ["O", 0.8143, 0.5833, 0.8489], ["O", 0.3293, 0.0495, 0.7527], ["O", 0.1281, 0.1733, 0.3216], ["O", 0.1492, 0.6028, 0.5993], ["O", 0.9201, 0.593, 0.7296], ["O", 0.7642, 0.4058, 0.5229], ["Zr", 0.613, 0.7186, 0.3266], ["O", 0.9259, 0.2303, 0.5072], ["O", 0.4223, 0.3995, 0.3645], ["O", 0.6302, 0.0628, 0.4239], ["O", 0.4171, 0.9119, 0.3442], ["O", 0.2194, 0.435, 0.69], ["O", 0.3123, 0.2338, 0.465], ["Zr", 0.7233, 0.2148, 0.4916], ["O", 0.1044, 0.1155, 0.778], ["O", 0.6348, 0.4526, 0.4323], ["O", 0.3874, 0.2006, 0.8608], ["O", 0.3176, 0.5269, 0.4281], ["O", 0.5555, 0.6525, 0.5078], ["Zr", 0.8747, 0.1006, 0.5752], ["O", 0.8614, 0.5522, 0.363], ["O", 0.54, 0.5341, 0.8634], ["Zr", 0.2178, 0.0458, 0.8187], ["O", 0.6391, 0.5517, 0.2915], ["O", 0.8448, 0.5016, 0.6314], ["O", 0.7946, 0.6588, 0.5135], ["O", 0.3479, 0.4801, 0.7784], ["O", 0.3679, 0.7169, 0.804], ["O", 0.0751, 0.3885, 0.2854], ["O", 0.8768, 0.8116, 0.7571], ["O", 0.5055, 0.396, 0.5404], ["O", 0.0131, 0.3167, 0.7569], ["Zr", 0.4546, 0.4668, 0.4631], ["Zr", 0.3809, 0.017, 0.4256], ["O", 0.0679, 0.5622, 0.8262], ["Zr", 0.9179, 0.0407, 0.32], ["O", 0.711, 0.1367, 0.573], ["Zr", 0.7103, 0.5269, 0.581], ["H", 0.0312, 0.3077, 0.2595], ["H", 0.9488, 0.0978, 0.2074], ["H", 0.7238, 0.5834, 0.2696], ["H", 0.3553, 0.9153, 0.3161], ["H", 0.9516, 0.227, 0.8508], ["H", 0.134, 0.6217, 0.8545], ["H", 0.7196, 0.2586, 0.8862], ["H", 0.4461, 0.1816, 0.886]]}, "definitions": "The barrier for holes is the channel's valence edge less the insulator's, and that for electrons is the insulator's conduction edge less the channel's. By our own rule, the glass's valence edge passes over one filled level for every 20 anions, which in oxides usually puts it 0.2 to 0.7 eV under the highest, and with nitrogen can put it further. Its conduction edge passes over up to as many empty levels that are spread over fewer than ten atoms.", "run_times": ["r²SCAN and HSE06 on the channel in our DFT code, 2 runs (3 to 12 atoms): 22 to 28 s each on 16 vCPUs (AMD EPYC, Intel Xeon).", "melt, quench and vibrations of the glass with PET-MAD, 6 runs (99 atoms): 888 to 1,535 s each on 4 vCPUs (AMD EPYC, Intel Xeon).", "r²SCAN relaxation of the glass in our DFT code, 6 runs (99 atoms): 70 to 394 s each on 16 vCPUs (AMD EPYC, Intel Xeon).", "levels of the glass in our DFT code, once with HSE06 and twice with dielectric-dependent PBE0, 6 runs (99 atoms): 195 to 486 s each on 16 vCPUs (AMD EPYC, Intel Xeon).", "melt and quench of the film with PET-MAD, 16 runs (123 atoms): 1,994 to 2,267 s each on 4 vCPUs (AMD EPYC).", "relaxation of the sheet on the film with PET-MAD and D3, 16 runs (159 atoms): 308 to 803 s each on 4 vCPUs (AMD EPYC, Intel Xeon).", "r²SCAN+rVV10 relaxation of the stack in our DFT code, 16 runs (159 atoms): 62 to 184 s each on 16 vCPUs (AMD EPYC, Intel Xeon)."]}